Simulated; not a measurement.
{"step": "CH2CH* → CH2* + CH*", "face": "RuAl(110)", "about": "Part of a network of reactions for the thermal atomic layer deposition of RuAl on itself. The slab was cut from the crystal at rev-vdW-DF2's lattice (a = 2.993 Å), and is 6.3 Å thick, with its lowest 50% of atoms held and Al and Ru outermost. In rev-vdW-DF2 its surface energy is 42% above that of the lowest face that was tried, (100), at chemical potentials midway between those of the film's equilibria with its two neighbouring solids. In rev-vdW-DF2's tests of this slab with Cl, CO and an adatom, a finer k-mesh than the energies' moved an energy of adsorption by up to 0.007 eV (0.4%), a wider cell (where the site was the same) by 0.01 eV (0.6%), and more held layers by 0.05 eV (2.7%), where the percentages are of those energies' mean size. The clean slab has no moment in rev-vdW-DF2, but r²SCAN+rVV10 has a magnetic state that is 1 meV an atom lower, which isn't used.", "method": "Plane-wave PAW DFT in our DFT code. rev-vdW-DF2 made the structures and vibrations, from starts that learned potentials proposed, and r²SCAN+rVV10, optB88-vdW and RPBE are single points on those structures. optB88-vdW is close kin to rev-vdW-DF2, so their agreement shows little, and RPBE has no dispersion, so it binds large fragments too weakly. A star marks what is adsorbed. Each fragment is alone in its cell on a clean face, where a film that grows is crowded and rough. Energies are electronic, with no zero-point energy unless they say so. The slab is Al32Ru32, with its lowest 32 atoms held, in a cell of 1.01 nm² by 22.5 Å, with a dipole correction. Its k-mesh is 2×2 shifted for structures and 3×3 for energies, which are extrapolated from a Gaussian smearing of 0.2 eV. Each energy had a search for lower electronic states. rev-vdW-DF2's also tested for a magnet, and the other methods have spin only where it found one. Wavenumbers are with the slab held still, so by the reduced mass the stretch of a bond to one of its atoms is too low, by up to about half where that atom is much the lighter. Reactants and products are each at their lowest found, and apart, from runs that aren't among those timed here. Atoms count as bonded within 1.22 times the sum of their covalent radii plus 0.1 Å, and hollows of different stacking aren't told apart.", "search": "The learned potential PET-MAD began 18 scans and 40 guesses with the bonds half made, and refined the lowest, which it also tried at 24 other places. Another learned potential climbed from 32 copies of the lowest tops. DFT tried 3 of the lowest paths, and a lower one may exist. Moves between sites and conformers are taken to be faster than the step. One calculator jumped between all these structures, which is the likely cause of any warning on its trajectory's energy.", "known_errors": ["Against 15 barriers of small molecules on Ru, Rh, Ir and NiAl, derived from measurements (three are those of functionals that match molecular beams, one of them RPBE), the mean absolute error was 0.41 eV (46% of the mean size) in rev-vdW-DF2, 0.50 (55%) in r²SCAN+rVV10, 0.35 (39%) in optB88-vdW and 0.16 (18%) in RPBE. On average rev-vdW-DF2 put the 7 from the gas 0.56 eV (77%) too low, the 5 splittings on the surface 0.29 eV (31%) too low and the 3 recombinations 0.28 eV (22%) too high. In rev-vdW-DF2, 29 differences between them of over 0.2 eV (0.87 on average) were 58% off, and 86% had the right sign. So rev-vdW-DF2 missed our pass mark (0.2 eV and 25%, with differences under 50% off and 85% right in sign). RPBE met it. Trends between faces are barely tested. No measured case had a halogen, a precursor or a large ligand, or was on Mo or a silicide.", "A random 162 steps were searched again on PET-MAD alone, about three times as hard and from another seed. In rev-vdW-DF2 its top was over 0.1 eV lower (about 14% of a typical barrier) in 24, and that much higher in 11. Only 10 of the lower ones were converged saddles that lead to the products, and those were at most 0.5 eV lower.", "As a test of the program alone, VASP made r²SCAN+rVV10 single points on the same structures for 1099 steps of smaller fragments without spin. Its barriers differed from our DFT code's by a mean 0.004 eV (0.6% of their mean size), and by at most 0.03."], "outcome": "The top is a saddle that was converged on DFT's forces, with a negative curvature along its mode. DFT relaxations from its two sides gave the structures before and after it. Those could stop at 0.05 eV/Å, so either may be a shelf and no true minimum.", "top_above_the_reactants_eV": {"rev-vdW-DF2": 1.06, "r²SCAN+rVV10": 0.96, "optB88-vdW": 1.07, "RPBE": 1.19, "range": "0.23 eV, 21% of their mean size (0.11 eV without RPBE)"}, "reaction_energy_eV": {"rev-vdW-DF2": -0.18, "r²SCAN+rVV10": -0.37, "optB88-vdW": -0.13, "RPBE": -0.11, "range": "0.26 eV, 132% of their mean size (0.24 eV without RPBE)", "signs": "agree"}, "rates": {"about": "By transition-state theory, at kT/h over the highest in free energy of the top and the two sides, with no tunnelling, diffusion or count of equivalent paths. Where two fragments meet, a constant is per site, and is to be multiplied by both coverages. The adsorbate's atoms vibrate harmonically on a rigid slab, with imaginary modes and those under 50 cm⁻¹ raised to that, which understates the entropy of what is loosely bound.", "°C": [200, 300, 400], "forward": {"rev-vdW-DF2_zero_point_change_to_the_top_eV": -0.14, "rev-vdW-DF2_prefactor_over_the_top_at_300_°C_per_s": "8.8e+12", "log10_rate_constant_per_s": {"rev-vdW-DF2": [3.0, 4.8, 6.1], "r²SCAN+rVV10": [4.1, 5.7, 6.8], "optB88-vdW": [2.9, 4.8, 6.1], "RPBE": [1.7, 3.7, 5.2], "range": [2.4, 2.0, 1.6], "range_without_RPBE": [1.2, 0.9, 0.7]}}, "backward": {"rev-vdW-DF2_zero_point_change_to_the_top_eV": -0.02, "rev-vdW-DF2_prefactor_over_the_top_at_300_°C_per_s": "4.5e+12", "log10_rate_constant_per_s": {"rev-vdW-DF2": [-0.5, 1.8, 3.5], "r²SCAN+rVV10": [-1.4, 1.1, 2.8], "optB88-vdW": [0.0, 2.2, 3.8], "RPBE": [-1.0, 1.4, 3.1], "range": [1.4, 1.1, 1.0], "range_without_RPBE": [1.4, 1.1, 1.0]}}}, "in_rev-vdW-DF2": {"apart": {"CH2CH*": "C to 1 Al and 2 Ru; C to 1 Ru", "CH2*": "C to 1 Al and 2 Ru", "CH*": "C to 2 Al and 2 Ru"}, "along_the_path": {"before": {"eV_against_the_top_on_the_structures_mesh": -0.52, "parting_C1–C3_Å": 1.4, "bonded": "C to 1 Al and 2 Ru; H to 1 Ru; C to 1 Al"}, "top": {"eV_against_the_top_on_the_structures_mesh": 0.0, "parting_C1–C3_Å": 2.07, "bonded": "C to 1 Al and 2 Ru (×2)"}, "after": {"eV_against_the_top_on_the_structures_mesh": -1.29, "parting_C1–C3_Å": 3.59, "bonded": "C to 1 Al and 2 Ru (×2)"}}, "at_the_top": {"bonds_to_the_slab_Å": {"C1–Al(s)": [1.97], "C1–Ru(s)": [2.09, 2.1], "C3–Al(s)": [1.97], "C3–Ru(s)": [2.33, 2.39]}, "own_bonds_Å": {"C1–H2": 1.1, "C3–H4": 1.11, "C3–H5": 1.12}, "bader_charge_e": -1.28, "bader_charges_e": {"C1": -0.75, "H2": 0.08, "C3": -0.69, "H4": 0.06, "H5": 0.03}, "work_function_eV": {"clean": 4.91, "with_it": 4.64}, "d_band_centre_of_the_bonded_atoms_when_clean_eV": -0.83, "largest_move_of_a_slab_atom_Å": 0.31, "wavenumbers_cm-1": "316i 196 252 298 386 529 572 592 715 796 880 1245 2714 2930 2996", "structure_Å": "C1 0.00 0.00 1.27; H2 0.19 -0.14 2.34; C3 -1.66 1.22 1.46; H4 -1.31 1.98 2.19; H5 -2.41 0.56 1.97; Al(s) -0.96 0.69 -0.31; Ru(s) -0.11 -1.73 0.09; Ru(s) 1.61 0.67 0.10; Ru(s) -1.85 3.08 0.07; Ru(s) -3.54 0.73 0.06"}}, "run_times": ["a search for a fragment's poses with the learned potential PET-MAD (69 atoms): 161 s on 16 vCPUs (Intel Xeon).", "a search for a step's saddles with the learned potential PET-MAD (69 atoms): 341 s on 16 vCPUs (Intel Xeon).", "rev-vdW-DF2 search for a saddle and its ends in our DFT code, with the learned potential PET-MAD choosing the steps (69 atoms): 775 s on 16 vCPUs (AMD EPYC).", "rev-vdW-DF2 relaxation of a slab in our DFT code (64 atoms): 22 s on 16 vCPUs (AMD EPYC).", "rev-vdW-DF2 single point on a slab in our DFT code, with a search for lower electronic states, 3 runs (64 to 69 atoms): 40 to 566 s each on 16 vCPUs (Intel Xeon).", "r²SCAN+rVV10 single point on a slab in our DFT code, with a search for lower electronic states, 2 runs (64 to 69 atoms): 60 to 95 s each on 16 vCPUs (AMD EPYC).", "optB88-vdW single point on a slab in our DFT code, with a search for lower electronic states, 2 runs (64 to 69 atoms): 42 to 61 s each on 16 vCPUs (AMD EPYC, Intel Xeon).", "RPBE single point on a slab in our DFT code, with a search for lower electronic states, 2 runs (64 to 69 atoms): 19 to 22 s each on 16 vCPUs (AMD EPYC, Intel Xeon).", "searches for saddles and their ends with a learned potential, and not DFT (69 atoms): 12 s on one shared H100.", "rev-vdW-DF2 force constants of an adsorbate by finite differences in our DFT code (69 atoms): 424 s on 16 vCPUs (AMD EPYC)."]}